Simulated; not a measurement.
{"formula": "Ag2V4O11", "space_group": "C2/m", "property": "Seebeck coefficient against doping and temperature", "of": {"carriers": "holes"}, "method": {"name": "Boltzmann equation at a constant relaxation time, on HSE06's bands with spin–orbit coupling, as our own script fitted them to its levels and r²SCAN's", "program": "The DFT code and BoltzTraP2 26.3.1", "known_error": "In our tests on 16 doped crystals with gaps under 1 eV in r²SCAN, it missed 66 measured coefficients by 20 μV/K in the median, and nine in ten by under 70."}, "notes": ["BoltzTraP2 interpolated the bands from 216 k-points that symmetry leaves distinct, and misses further points near the edges by about 1 meV.", "Each mass is that of one parabolic band with as many holes and the same conductivity or Seebeck coefficient.", "While one sign of carrier conducts, the coefficient depends on how the relaxation time changes with energy, and not on its length. The second set of values has scattering in proportion to the density of states, which in doped crystals missed measurements by more, nearly always falling short, and sometimes had the wrong sign.", "The highest power factor is sought among the dopings of 10¹⁷ to 10²¹ per cm³ that give the coefficient the carriers' own sign, and leave the Fermi level within 0.5 eV of the gap.", "Doping only moves the Fermi level in the static crystal's bands, which is crude at 10²¹ per cm³. Phonon drag and polarons are left out, and whether the crystal can be so doped or so heated isn't calculated.", "The remaining notes are on the crystal's structure and ground state.", "r²SCAN puts Cu's and Ag's filled d levels too high, so such a compound's gap is typically 0.8 to 1.5 eV too narrow, and can close."], "caution": "Some of these results are doubtful; see the notes after them.", "structure": {"cell": {"a": 15.271, "b": 3.542, "c": 9.449, "beta": 127.24}, "sites": [["Ag", "4i", 0.1172, 0, 0.7261], ["V", "4i", 0.1461, 0, 0.15], ["V", "4i", 0.3663, 0, 0.5776], ["O", "2a", 0, 0, 0], ["O", "4i", 0.1652, 0, 0.4092], ["O", "4i", 0.1782, 0, 0.0172], ["O", "4i", 0.3187, 0, 0.3584], ["O", "4i", 0.3465, 0, 0.7819], ["O", "4i", 0.5005, 0, 0.3119]], "relaxed_in": "r²SCAN", "starting_structure": "a measured one from the Crystallography Open Database"}, "values": {"net_doping_per_cm3": [1e+18, 1e+19, 1e+20, 1e+21], "seebeck_coefficient_microvolt_per_K": {"300 K": [681, 483, 284, 92], "600 K": [743, 545, 347, 151], "900 K": [784, 586, 388, 191]}, "seebeck_coefficient_with_scattering_by_density_of_states_microvolt_per_K": {"300 K": [655, 457, 259, 54], "600 K": [712, 513, 314, 115], "900 K": [759, 561, 363, 167]}, "seebeck_coefficient_by_axis_microvolt_per_K": {"best conducting": {"300 K": [690, 492, 294, 107], "600 K": [755, 556, 358, 162], "900 K": [793, 595, 397, 200]}, "second": {"300 K": [670, 472, 273, 70], "600 K": [725, 526, 328, 129], "900 K": [766, 568, 370, 172]}, "third": {"300 K": [674, 476, 284, 159], "600 K": [816, 618, 422, 237], "900 K": [853, 659, 460, 264]}}, "conductivity_over_relaxation_time_1e18_per_ohm_m_s": {"300 K": [0.012, 0.12, 1.2, 9.8], "600 K": [0.0075, 0.075, 0.74, 6.1], "900 K": [0.0048, 0.048, 0.47, 4.1]}, "conductivity_over_relaxation_time_by_axis_1e18_per_ohm_m_s": {"best conducting": {"300 K": [0.02, 0.2, 2.0, 17], "600 K": [0.013, 0.13, 1.3, 11], "900 K": [0.0091, 0.091, 0.9, 8.0]}, "second": {"300 K": [0.016, 0.16, 1.6, 12], "600 K": [0.0089, 0.089, 0.87, 6.7], "900 K": [0.0053, 0.053, 0.52, 4.3]}, "third": {"300 K": [0.00016, 0.0016, 0.015, 0.12], "600 K": [0.00014, 0.0014, 0.014, 0.13], "900 K": [0.00012, 0.0012, 0.012, 0.12]}}, "undoped_seebeck_coefficient_microvolt_per_K": {"900 K": -520}, "undoped_seebeck_coefficient_with_scattering_by_density_of_states_microvolt_per_K": {"900 K": -899}, "undoped_seebeck_coefficient_by_axis_microvolt_per_K": {"best conducting": {"900 K": -687}, "second": {"900 K": 970}, "third": {"900 K": -762}}, "undoped_conductivity_over_relaxation_time_1e18_per_ohm_m_s": {"900 K": 0.00013}, "undoped_conductivity_over_relaxation_time_by_axis_1e18_per_ohm_m_s": {"best conducting": {"900 K": 0.00033}, "second": {"900 K": 4e-05}, "third": {"900 K": 1.8e-05}}, "undoped_carriers_of_each_sign_per_cm3": {"900 K": 7000000000000000.0}, "fermi_level_below_the_valence_band_top_eV": {"300 K": [-0.15, -0.09, -0.03, 0.06], "600 K": [-0.36, -0.24, -0.12, 0.01], "900 K": [-0.59, -0.41, -0.23, -0.04]}, "conductivity_mass_in_electron_masses": {"300 K": [2.3, 2.3, 2.4, 2.9], "600 K": [3.8, 3.8, 3.8, 4.6], "900 K": [5.8, 5.9, 5.9, 6.8]}, "seebeck_mass_in_electron_masses": {"300 K": [4.3, 4.3, 4.2, 3.3], "600 K": [3.5, 3.5, 3.4, 3.1], "900 K": [3.2, 3.2, 3.1, 3.0]}, "highest_power_factor_over_relaxation_time_1e10_W_per_m_K2_s": {"300 K": 13, "600 K": 15, "900 K": 15}, "doping_at_that_power_factor_per_cm3": {"300 K": 3e+20, "600 K": 6e+20, "900 K": 9e+20}, "seebeck_coefficient_at_that_power_factor_microvolt_per_K": {"300 K": 179, "600 K": 192, "900 K": 197}, "gap_of_these_bands_eV": 1.87}, "ground_state": {"method": "r²SCAN", "program": "dft", "energy_above_hull_meV_per_atom": 4, "magnetic_order": "none"}, "notes_on_the_results": {"notes": ["The bands are r²SCAN's, corrected by a fit to HSE06's own levels at 41 k-points. Near the edges the fit misses a point that is left out of it by about 2 meV, on average.", "The bands have a gap of 1.87 eV, against a gap of 0.80 eV in r²SCAN with spin–orbit coupling.", "Within 0.3 eV of their top, the valence bands have maxima at a point near k = (1, 0.28, −0.44) (2 valleys), at the zone-boundary point k = (1, 0, −0.5) (one valley, 0.16 eV lower) and at a point near k = (0.24, 0.39, −0.49) (2 valleys, 0.21 eV lower). Here k is in the reciprocal axes of the conventional cell. Valleys with a barrier of under 15 meV between them count as one.", "The undoped values hang on the gap, and the coefficient above all on the assumption that electrons and holes have the same relaxation time. At 900 K they hold only for a perfect crystal, since a real one's defects can outnumber so few carriers. At 900 K the coefficient can be tens of μV/K off, since the sums count no state over 18 kT from the Fermi level. At 300 and 600 K the gap is too wide for the sums to give them.", "The values without an axis are for grains of all orientations side by side. In so low a symmetry the axes are the conductivity's principal ones, which are found anew at each doping and temperature. It can conduct under 5% as well along the third as it does at best, so the coefficient there is of little use."]}, "run_times": {"this_property": ["r²SCAN+SOC single point with band energies, 5 runs (17 atoms, 96 k-points): from 16 s (bands at 2 k-points) to 45 s (bands at 97 k-points) on 16 vCPUs (AMD EPYC), summing to 2.5 min.", "Gaussian-process model of a hybrid's correction to the bands, 3 runs: 1 s each on 4 vCPUs (AMD EPYC), summing to 3 s.", "HSE06+SOC single point with band energies, 3 runs (17 atoms, 24 k-points, light settings): from 2.2 min (bands at 9 k-points) to 2.5 min (bands at 12 k-points) on 16 vCPUs (AMD EPYC), summing to 7.1 min.", "BoltzTraP2, band interpolation and Boltzmann transport (17 atoms, 9 bands, 216 irreducible k-points): 4 s on 4 vCPUs (AMD EPYC).", "BoltzTraP2, band interpolation and search for valleys (17 atoms, 9 bands, 216 irreducible k-points): 3 s on 4 vCPUs (AMD EPYC).", "Together these used 2.6 vCPU-hours."]}}